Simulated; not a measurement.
{"material": "amorphous B₀.₉Dy₀.₁O₁.₅ on 4H-SiC", "family": "amorphous insulators on GaN and silicon carbide", "design": {"channel": "4H-SiC", "host": "B", "guest": "Dy", "share": 0.1, "nitrogen": 0}, "what": "one periodic stack of amorphous B₀.₉Dy₀.₁O₁.₅ and 4H-SiC(0001), with two interfaces", "formula": "Dy5B43C120H24O84Si120", "method": "Quenched from the melt with the learned potential PET-MAD, and partly relaxed in r²SCAN (our DFT code) with the channel's inner planes held. The barriers use this stack's line-up, HSE06 edges for the channel, and dielectric-dependent PBE0 edges for the vibrating glass. The channel is two mirrored halves, whose backs are capped with hydrogen and face each other across a gap.", "check_against_measurements": {"summary": "Barriers for holes were compared with 18 photoemission values from three groups, mostly of simple oxides on GaN. A change of insulator within one group's values was 0.63 eV off, against 1.03 eV for predicting no change, but among the metal oxides alone it was hardly better than predicting no change. Barriers for electrons failed the same check (1.6 eV off, no better than no change), and oxynitrides, the interface's own dipole and the other properties are unchecked.", "properties": {"barrier for holes": {"bar": "missed, with an error in a change of 0.63 eV, where 0.5 was allowed and predicting no change gives 1.03", "least_change_taken_as_resolved": "0.65 eV"}}, "failed": {"barrier for electrons": "an error in a change of 1.63 eV, against a bar of 0.50 and 1.60 for predicting no change"}}, "known_limit": "Against 12 measured cases on GaN and SiC, ten of this method's conduction edges were within about 0.8 eV, as often high as low. MgO's was about 3 eV too low, and that of an oxide of Al and Ti 1.5 eV too high. So a change in the barrier for electrons between insulators was no better than predicting none. Where our DFT code holds a lanthanide's 4f shell in the core, it uses pslibrary's PAW files with an added f projector. That projector was set by agreement with VASP, so a repeat in VASP isn't wholly independent.", "caveats": ["The learned potential treated Dy as Y. DFT has Dy with its 4f shell in the core, so the edges leave out any 4f levels.", "By our own rule, a cell is partly crystallised if its cations' strongest Bragg peak is over half a perfect crystal's. Glassy ones have 0.15 to 0.4 of it, and some lie between.", "The hybrid's gaps of these glasses can miss those of real films by about 2 eV either way. Silica's is 9.9 eV against a measured 8.9 (Afanas'ev and Stesmans, 2000), and MgO's barriers on GaN are 2.3 eV for holes and 0.1 for electrons, against a measured 1.2 and 2.8 (Supardan and colleagues, 2019)."], "quench_ps": 13.8, "partly_crystallised": false, "strongest_bragg_peak_of_the_cations": 0.138, "barriers_ev": {"electrons": 3.116, "holes": 3.001}, "r2scan_gap_at_one_k_point_ev": 2.597, "largest_force_left_ev_angstrom": 0.083, "structure_from_learned_potential": {"lattice_angstrom": [[9.228, 5.328, 0.0], [-9.228, 5.328, 0.0], [0.0, 0.0, 47.096]], "sites_fractional": [["Si", 0.002, 0.5005, 0.5812], ["Si", 0.1638, 0.8355, 0.5823], ["Si", 0.9984, 0.0061, 0.5812], ["Si", 0.1631, 0.3416, 0.5824], ["Si", 0.3371, 0.6773, 0.5827], ["Si", 0.335, 0.1763, 0.5826], ["Si", 0.4952, 0.4972, 0.5821], ["Si", 0.6649, 0.8332, 0.5812], ["Si", 0.4984, 0.9992, 0.5821], ["Si", 0.6709, 0.3436, 0.583], ["Si", 0.8311, 0.666, 0.5808], ["Si", 0.8358, 0.1658, 0.5819], ["C", 0.1675, 0.6703, 0.5688], ["C", 0.3321, 0.0048, 0.5698], ["C", 0.1667, 0.1735, 0.5693], ["C", 0.3325, 0.5057, 0.5695], ["C", 0.5018, 0.8367, 0.5675], ["C", 0.5025, 0.3362, 0.5681], ["C", 0.663, 0.665, 0.5687], ["C", 0.8307, 0.9996, 0.5675], ["C", 0.6676, 0.171, 0.5712], ["C", 0.8369, 0.503, 0.568], ["C", 0.9978, 0.8368, 0.5692], ["C", 0.9973, 0.3333, 0.5676], ["Si", 0.167, 0.6673, 0.5286], ["Si", 0.333, 0.001, 0.529], ["Si", 0.1668, 0.1683, 0.5288], ["Si", 0.3331, 0.5012, 0.5289], ["Si", 0.5002, 0.8336, 0.5281], ["Si", 0.5006, 0.3337, 0.5284], ["Si", 0.6654, 0.666, 0.5285], ["Si", 0.8326, 0.9998, 0.528], ["Si", 0.6668, 0.1677, 0.5293], ["Si", 0.8339, 0.5001, 0.5282], ["Si", 0.9997, 0.8339, 0.5286], ["Si", 0.9995, 0.3329, 0.5281], ["C", 0.1667, 0.5, 0.5152], ["C", 0.3333, 0.8333, 0.5152], ["C", 0.1667, 1.0, 0.5152], ["C", 0.3333, 0.3333, 0.5152], ["C", 0.5, 0.6667, 0.5152], ["C", 0.5, 0.1667, 0.5152], ["C", 0.6667, 0.5, 0.5152], ["C", 0.8333, 0.8333, 0.5152], ["C", 0.6667, 1.0, 0.5152], ["C", 0.8333, 0.3333, 0.5152], ["C", 0.0, 0.6667, 0.5152], ["C", 0.0, 0.1667, 0.5152], ["Si", 0.1667, 0.5, 0.475], ["Si", 0.3333, 0.8333, 0.475], ["Si", 0.1667, 1.0, 0.475], ["Si", 0.3333, 0.3333, 0.475], ["Si", 0.5, 0.6667, 0.475], ["Si", 0.5, 0.1667, 0.475], ["Si", 0.6667, 0.5, 0.475], ["Si", 0.8333, 0.8333, 0.475], ["Si", 0.6667, 1.0, 0.475], ["Si", 0.8333, 0.3333, 0.475], ["Si", 0.0, 0.6667, 0.475], ["Si", 0.0, 0.1667, 0.475], ["C", 0.1667, 0.6667, 0.4616], ["C", 0.3333, 0.0, 0.4616], ["C", 0.1667, 0.1667, 0.4616], ["C", 0.3333, 0.5, 0.4616], ["C", 0.5, 0.8333, 0.4616], ["C", 0.5, 0.3333, 0.4616], ["C", 0.6667, 0.6667, 0.4616], ["C", 0.8333, 0.0, 0.4616], ["C", 0.6667, 0.1667, 0.4616], ["C", 0.8333, 0.5, 0.4616], ["C", 0.0, 0.8333, 0.4616], ["C", 0.0, 0.3333, 0.4616], ["Si", 0.1667, 0.6667, 0.4215], ["Si", 0.3333, 0.0, 0.4215], ["Si", 0.1667, 0.1667, 0.4215], ["Si", 0.3333, 0.5, 0.4215], ["Si", 0.5, 0.8333, 0.4215], ["Si", 0.5, 0.3333, 0.4215], ["Si", 0.6667, 0.6667, 0.4215], ["Si", 0.8333, 0.0, 0.4215], ["Si", 0.6667, 0.1667, 0.4215], ["Si", 0.8333, 0.5, 0.4215], ["Si", 0.0, 0.8333, 0.4215], ["Si", 0.0, 0.3333, 0.4215], ["C", 1.0, 0.5, 0.4082], ["C", 0.1667, 0.8333, 0.4082], ["C", 0.0, 0.0, 0.4082], ["C", 0.1667, 0.3333, 0.4082], ["C", 0.3333, 0.6667, 0.4082], ["C", 0.3333, 0.1667, 0.4082], ["C", 0.5, 0.5, 0.4082], ["C", 0.6667, 0.8333, 0.4082], ["C", 0.5, 1.0, 0.4082], ["C", 0.6667, 0.3333, 0.4082], ["C", 0.8333, 0.6667, 0.4082], ["C", 0.8333, 0.1667, 0.4082], ["Si", 1.0, 0.5, 0.368], ["Si", 0.1667, 0.8333, 0.368], ["Si", 0.0, 0.0, 0.368], ["Si", 0.1667, 0.3333, 0.368], ["Si", 0.3333, 0.6667, 0.368], ["Si", 0.3333, 0.1667, 0.368], ["Si", 0.5, 0.5, 0.368], ["Si", 0.6667, 0.8333, 0.368], ["Si", 0.5, 1.0, 0.368], ["Si", 0.6667, 0.3333, 0.368], ["Si", 0.8333, 0.6667, 0.368], ["Si", 0.8333, 0.1667, 0.368], ["C", 0.1667, 0.6667, 0.3546], ["C", 0.3333, 0.0, 0.3546], ["C", 0.1667, 0.1667, 0.3546], ["C", 0.3333, 0.5, 0.3546], ["C", 0.5, 0.8333, 0.3546], ["C", 0.5, 0.3333, 0.3546], ["C", 0.6667, 0.6667, 0.3546], ["C", 0.8333, 0.0, 0.3546], ["C", 0.6667, 0.1667, 0.3546], ["C", 0.8333, 0.5, 0.3546], ["C", 0.0, 0.8333, 0.3546], ["C", 0.0, 0.3333, 0.3546], ["H", 0.1667, 0.6667, 0.3319], ["H", 0.3333, 0.0, 0.3319], ["H", 0.1667, 0.1667, 0.3319], ["H", 0.3333, 0.5, 0.3319], ["H", 0.5, 0.8333, 0.3319], ["H", 0.5, 0.3333, 0.3319], ["H", 0.6667, 0.6667, 0.3319], ["H", 0.8333, 0.0, 0.3319], ["H", 0.6667, 0.1667, 0.3319], ["H", 0.8333, 0.5, 0.3319], ["H", 0.0, 0.8333, 0.3319], ["H", 0.0, 0.3333, 0.3319], ["Si", 0.9929, 0.4929, 0.0004], ["Si", 0.1659, 0.8293, 0.0022], ["Si", 0.0067, 0.0001, 0.0012], ["Si", 0.1649, 0.3331, 0.0008], ["Si", 0.3271, 0.6697, 0.9997], ["Si", 0.3288, 0.166, 0.0008], ["Si", 0.4977, 0.5045, 0.9976], ["Si", 0.6709, 0.8379, 0.0001], ["Si", 0.503, 0.0059, 0.0], ["Si", 0.6626, 0.3284, 0.0007], ["Si", 0.833, 0.6663, 0.9982], ["Si", 0.833, 0.16, 0.0014], ["C", 0.1608, 0.6613, 0.0144], ["C", 0.3334, 0.0002, 0.0134], ["C", 0.1666, 0.1686, 0.0146], ["C", 0.332, 0.5036, 0.0122], ["C", 0.4991, 0.8349, 0.012], ["C", 0.497, 0.3352, 0.012], ["C", 0.6658, 0.6674, 0.012], ["C", 0.8382, 0.9981, 0.0144], ["C", 0.6685, 0.1659, 0.0145], ["C", 0.8288, 0.4978, 0.0129], ["C", 0.0001, 0.8314, 0.0137], ["C", 0.9972, 0.3299, 0.0136], ["Si", 0.1654, 0.6652, 0.054], ["Si", 0.3337, 0.0003, 0.0537], ["Si", 0.1665, 0.167, 0.0541], ["Si", 0.3336, 0.5011, 0.053], ["Si", 0.4998, 0.8336, 0.053], ["Si", 0.4994, 0.3343, 0.053], ["Si", 0.6664, 0.6665, 0.0527], ["Si", 0.8345, 0.9995, 0.054], ["Si", 0.6671, 0.1665, 0.054], ["Si", 0.8325, 0.4998, 0.0532], ["Si", 0.9995, 0.8326, 0.0537], ["Si", 0.9994, 0.3328, 0.0537], ["C", 0.1667, 0.5, 0.0667], ["C", 0.3333, 0.8333, 0.0667], ["C", 0.1667, 1.0, 0.0667], ["C", 0.3333, 0.3333, 0.0667], ["C", 0.5, 0.6667, 0.0667], ["C", 0.5, 0.1667, 0.0667], ["C", 0.6667, 0.5, 0.0667], ["C", 0.8333, 0.8333, 0.0667], ["C", 0.6667, 1.0, 0.0667], ["C", 0.8333, 0.3333, 0.0667], ["C", 0.0, 0.6667, 0.0667], ["C", 0.0, 0.1667, 0.0667], ["Si", 0.1667, 0.5, 0.1069], ["Si", 0.3333, 0.8333, 0.1069], ["Si", 0.1667, 1.0, 0.1069], ["Si", 0.3333, 0.3333, 0.1069], ["Si", 0.5, 0.6667, 0.1069], ["Si", 0.5, 0.1667, 0.1069], ["Si", 0.6667, 0.5, 0.1069], ["Si", 0.8333, 0.8333, 0.1069], ["Si", 0.6667, 1.0, 0.1069], ["Si", 0.8333, 0.3333, 0.1069], ["Si", 0.0, 0.6667, 0.1069], ["Si", 0.0, 0.1667, 0.1069], ["C", 0.1667, 0.6667, 0.1203], ["C", 0.3333, 0.0, 0.1203], ["C", 0.1667, 0.1667, 0.1203], ["C", 0.3333, 0.5, 0.1203], ["C", 0.5, 0.8333, 0.1203], ["C", 0.5, 0.3333, 0.1203], ["C", 0.6667, 0.6667, 0.1203], ["C", 0.8333, 0.0, 0.1203], ["C", 0.6667, 0.1667, 0.1203], ["C", 0.8333, 0.5, 0.1203], ["C", 0.0, 0.8333, 0.1203], ["C", 0.0, 0.3333, 0.1203], ["Si", 0.1667, 0.6667, 0.1604], ["Si", 0.3333, 0.0, 0.1604], ["Si", 0.1667, 0.1667, 0.1604], ["Si", 0.3333, 0.5, 0.1604], ["Si", 0.5, 0.8333, 0.1604], ["Si", 0.5, 0.3333, 0.1604], ["Si", 0.6667, 0.6667, 0.1604], ["Si", 0.8333, 0.0, 0.1604], ["Si", 0.6667, 0.1667, 0.1604], ["Si", 0.8333, 0.5, 0.1604], ["Si", 0.0, 0.8333, 0.1604], ["Si", 0.0, 0.3333, 0.1604], ["C", 1.0, 0.5, 0.1736], ["C", 0.1667, 0.8333, 0.1736], ["C", 0.0, 0.0, 0.1736], ["C", 0.1667, 0.3333, 0.1736], ["C", 0.3333, 0.6667, 0.1736], ["C", 0.3333, 0.1667, 0.1736], ["C", 0.5, 0.5, 0.1736], ["C", 0.6667, 0.8333, 0.1736], ["C", 0.5, 1.0, 0.1736], ["C", 0.6667, 0.3333, 0.1736], ["C", 0.8333, 0.6667, 0.1736], ["C", 0.8333, 0.1667, 0.1736], ["Si", 1.0, 0.5, 0.2138], ["Si", 0.1667, 0.8333, 0.2138], ["Si", 0.0, 0.0, 0.2138], ["Si", 0.1667, 0.3333, 0.2138], ["Si", 0.3333, 0.6667, 0.2138], ["Si", 0.3333, 0.1667, 0.2138], ["Si", 0.5, 0.5, 0.2138], ["Si", 0.6667, 0.8333, 0.2138], ["Si", 0.5, 1.0, 0.2138], ["Si", 0.6667, 0.3333, 0.2138], ["Si", 0.8333, 0.6667, 0.2138], ["Si", 0.8333, 0.1667, 0.2138], ["C", 0.1667, 0.6667, 0.2272], ["C", 0.3333, 0.0, 0.2272], ["C", 0.1667, 0.1667, 0.2272], ["C", 0.3333, 0.5, 0.2272], ["C", 0.5, 0.8333, 0.2272], ["C", 0.5, 0.3333, 0.2272], ["C", 0.6667, 0.6667, 0.2272], ["C", 0.8333, 0.0, 0.2272], ["C", 0.6667, 0.1667, 0.2272], ["C", 0.8333, 0.5, 0.2272], ["C", 0.0, 0.8333, 0.2272], ["C", 0.0, 0.3333, 0.2272], ["H", 0.1667, 0.6667, 0.25], ["H", 0.3333, 0.0, 0.25], ["H", 0.1667, 0.1667, 0.25], ["H", 0.3333, 0.5, 0.25], ["H", 0.5, 0.8333, 0.25], ["H", 0.5, 0.3333, 0.25], ["H", 0.6667, 0.6667, 0.25], ["H", 0.8333, 0.0, 0.25], ["H", 0.6667, 0.1667, 0.25], ["H", 0.8333, 0.5, 0.25], ["H", 0.0, 0.8333, 0.25], ["H", 0.0, 0.3333, 0.25], ["B", 0.8371, 0.1162, 0.8522], ["O", 0.1543, 0.8288, 0.6163], ["B", 0.776, 0.0021, 0.9523], ["O", 0.8267, 0.1335, 0.9668], ["B", 0.1537, 0.6869, 0.7115], ["O", 0.3021, 0.1481, 0.9662], ["O", 0.3663, 0.3479, 0.7545], ["O", 0.6625, 0.7214, 0.66], ["O", 0.9294, 0.2449, 0.8397], ["O", 0.3385, 0.2085, 0.6168], ["O", 0.6585, 0.0952, 0.6848], ["B", 0.725, 0.3199, 0.9143], ["O", 0.027, 0.7152, 0.6578], ["B", 0.7486, 0.6666, 0.668], ["O", 0.2578, 0.7098, 0.7886], ["O", 0.951, 0.4225, 0.7734], ["O", 0.0673, 0.7485, 0.708], ["Dy", 0.9853, 0.7664, 0.9287], ["B", 0.4278, 0.3863, 0.8511], ["O", 0.985, 0.4794, 0.9661], ["O", 0.1712, 0.8152, 0.9672], ["B", 0.411, 0.414, 0.78], ["O", 0.827, 0.1032, 0.8811], ["O", 0.1674, 0.0109, 0.9258], ["B", 0.5142, 0.7342, 0.8998], ["O", 0.3715, 0.3481, 0.659], ["B", 0.3624, 0.7056, 0.7773], ["O", 0.4256, 0.2972, 0.8717], ["O", 0.114, 0.553, 0.7014], ["O", 0.6237, 0.2894, 0.6968], ["O", 0.8621, 0.7432, 0.6866], ["O", 0.4761, 0.4705, 0.6166], ["O", 0.5578, 0.4876, 0.8393], ["O", 0.0086, 0.485, 0.6159], ["O", 0.9889, 0.7489, 0.7682], ["O", 0.8441, 0.6724, 0.9644], ["O", 0.8181, 0.9742, 0.652], ["O", 0.3111, 0.2969, 0.708], ["O", 0.1272, 0.1779, 0.6756], ["B", 0.8915, 0.0551, 0.6285], ["O", 0.2688, 0.9287, 0.8903], ["O", 0.0729, 0.423, 0.6595], ["O", 0.0675, 0.724, 0.8399], ["O", 0.5495, 0.4559, 0.7888], ["B", 0.179, 0.3912, 0.9407], ["O", 0.0204, 0.2732, 0.7429], ["O", 0.7615, 0.8259, 0.804], ["O", 0.486, 0.9714, 0.616], ["O", 0.3128, 0.4332, 0.7951], ["B", 0.7528, 0.9859, 0.8985], ["O", 0.9668, 0.7294, 0.8843], ["O", 0.8535, 0.1496, 0.6165], ["O", 0.3022, 0.6822, 0.9649], ["B", 0.6614, 0.0136, 0.7059], ["O", 0.7201, 0.5321, 0.6584], ["O", 0.0387, 0.0029, 0.9661], ["O", 0.0618, 0.3869, 0.9279], ["O", 0.9844, 0.0176, 0.6158], ["B", 0.4016, 0.8433, 0.6308], ["O", 0.5199, 0.0347, 0.9652], ["Dy", 0.0198, 0.107, 0.7153], ["B", 0.622, 0.5166, 0.8134], ["O", 0.2976, 0.3715, 0.844], ["B", 0.7381, 0.5154, 0.6301], ["B", 0.6972, 0.5509, 0.7301], ["B", 0.1367, 0.8377, 0.6449], ["B", 0.9786, 0.7541, 0.8559], ["O", 0.162, 0.325, 0.9666], ["O", 0.3089, 0.4554, 0.9275], ["O", 0.5432, 0.6577, 0.921], ["B", 0.2518, 0.4181, 0.8212], ["Dy", 0.1914, 0.6931, 0.8793], ["O", 0.7577, 0.6787, 0.7455], ["B", 0.3939, 0.8831, 0.7156], ["B", 0.3593, 0.9795, 0.6692], ["O", 0.6598, 0.8259, 0.6158], ["O", 0.3478, 0.7084, 0.6171], ["O", 0.6319, 0.8644, 0.8908], ["Dy", 0.6919, 0.8607, 0.752], ["O", 0.8154, 0.0053, 0.9252], ["O", 0.1415, 0.4456, 0.8242], ["O", 0.8609, 0.4244, 0.9221], ["B", 0.9098, 0.7853, 0.7524], ["B", 0.7563, 0.9572, 0.8084], ["O", 0.3853, 0.6903, 0.8884], ["O", 0.7363, 0.0137, 0.785], ["B", 0.9847, 0.3463, 0.7584], ["B", 0.8153, 0.7572, 0.8203], ["B", 0.9874, 0.735, 0.6844], ["O", 0.3716, 0.8521, 0.6581], ["O", 0.2198, 0.9571, 0.6603], ["B", 0.6053, 0.1682, 0.9523], ["O", 0.0399, 0.468, 0.8674], ["O", 0.814, 0.6441, 0.6153], ["B", 0.9677, 0.4243, 0.9387], ["O", 0.7821, 0.013, 0.7147], ["O", 0.7593, 0.9955, 0.836], ["B", 0.7121, 0.8403, 0.643], ["O", 0.1504, 0.3643, 0.6169], ["O", 0.537, 0.9153, 0.722], ["O", 0.6453, 0.3528, 0.8961], ["O", 0.6453, 0.297, 0.9666], ["B", 0.0165, 0.4636, 0.6814], ["O", 0.6852, 0.3809, 0.6176], ["O", 0.7861, 0.5004, 0.7214], ["O", 0.6604, 0.1807, 0.9259], ["B", 0.2883, 0.0338, 0.9069], ["B", 0.0765, 0.4236, 0.6308], ["B", 0.3923, 0.3391, 0.631], ["O", 0.4726, 0.7042, 0.7683], ["B", 0.4972, 0.2708, 0.8926], ["B", 0.7605, 0.3977, 0.7009], ["O", 0.4124, 0.1651, 0.9114], ["B", 0.2682, 0.2707, 0.6788], ["O", 0.8712, 0.4018, 0.6852], ["O", 0.368, 0.9736, 0.7008], ["Dy", 0.0292, 0.6275, 0.7972], ["B", 0.448, 0.5441, 0.9371], ["B", 0.0347, 0.385, 0.8465], ["O", 0.1492, 0.6886, 0.9267], ["B", 0.5814, 0.1671, 0.6805], ["O", 0.6936, 0.8715, 0.966], ["O", 0.5549, 0.49, 0.7218], ["O", 0.9381, 0.9207, 0.745], ["O", 0.7706, 0.6126, 0.8125], ["B", 0.4168, 0.3795, 0.727], ["O", 0.4919, 0.5162, 0.9632], ["O", 0.2832, 0.7549, 0.7262], ["O", 0.4733, 0.1226, 0.6618], ["B", 0.213, 0.7261, 0.9521], ["O", 0.9038, 0.8159, 0.8427], ["B", 0.1739, 0.0627, 0.9528]]}, "structure_after_r2scan": {"lattice_angstrom": [[9.228, 5.328, 0.0], [-9.228, 5.328, 0.0], [0.0, 0.0, 47.096]], "sites_fractional": [["Si", 0.0036, 0.4982, 0.5811], ["Si", 0.1652, 0.8334, 0.5823], ["Si", 0.0004, 0.0044, 0.5809], ["Si", 0.1647, 0.3384, 0.5816], ["Si", 0.3379, 0.6735, 0.5819], ["Si", 0.3362, 0.1733, 0.5823], ["Si", 0.496, 0.4949, 0.582], ["Si", 0.6665, 0.8308, 0.5814], ["Si", 0.4987, 0.9958, 0.582], ["Si", 0.6715, 0.3407, 0.5827], ["Si", 0.8321, 0.6635, 0.581], ["Si", 0.8366, 0.1639, 0.5818], ["C", 0.1683, 0.6685, 0.5687], ["C", 0.3331, 0.0023, 0.5697], ["C", 0.1684, 0.1711, 0.5689], ["C", 0.3338, 0.5032, 0.5691], ["C", 0.5036, 0.8344, 0.5675], ["C", 0.5034, 0.3341, 0.568], ["C", 0.6643, 0.6632, 0.5689], ["C", 0.8317, 0.9976, 0.5675], ["C", 0.668, 0.1683, 0.5713], ["C", 0.8381, 0.5009, 0.568], ["C", 0.999, 0.8346, 0.5694], ["C", 0.998, 0.3311, 0.5674], ["Si", 0.167, 0.6669, 0.5286], ["Si", 0.3332, 0.0006, 0.529], ["Si", 0.167, 0.1678, 0.5286], ["Si", 0.3335, 0.5008, 0.5287], ["Si", 0.5007, 0.8332, 0.5281], ["Si", 0.5008, 0.3334, 0.5284], ["Si", 0.6656, 0.6657, 0.5286], ["Si", 0.8326, 0.9994, 0.5281], ["Si", 0.6669, 0.1671, 0.5293], ["Si", 0.8342, 0.4998, 0.5283], ["Si", 0.9997, 0.8334, 0.5287], ["Si", 0.9994, 0.3325, 0.528], ["C", 0.1667, 0.5, 0.5152], ["C", 0.3333, 0.8333, 0.5152], ["C", 0.1667, 1.0, 0.5152], ["C", 0.3333, 0.3333, 0.5152], ["C", 0.5, 0.6667, 0.5152], ["C", 0.5, 0.1667, 0.5152], ["C", 0.6667, 0.5, 0.5152], ["C", 0.8333, 0.8333, 0.5152], ["C", 0.6667, 1.0, 0.5152], ["C", 0.8333, 0.3333, 0.5152], ["C", 0.0, 0.6667, 0.5152], ["C", 0.0, 0.1667, 0.5152], ["Si", 0.1667, 0.5, 0.475], ["Si", 0.3333, 0.8333, 0.475], ["Si", 0.1667, 1.0, 0.475], ["Si", 0.3333, 0.3333, 0.475], ["Si", 0.5, 0.6667, 0.475], ["Si", 0.5, 0.1667, 0.475], ["Si", 0.6667, 0.5, 0.475], ["Si", 0.8333, 0.8333, 0.475], ["Si", 0.6667, 1.0, 0.475], ["Si", 0.8333, 0.3333, 0.475], ["Si", 0.0, 0.6667, 0.475], ["Si", 0.0, 0.1667, 0.475], ["C", 0.1667, 0.6667, 0.4616], ["C", 0.3333, 0.0, 0.4616], ["C", 0.1667, 0.1667, 0.4616], ["C", 0.3333, 0.5, 0.4616], ["C", 0.5, 0.8333, 0.4616], ["C", 0.5, 0.3333, 0.4616], ["C", 0.6667, 0.6667, 0.4616], ["C", 0.8333, 0.0, 0.4616], ["C", 0.6667, 0.1667, 0.4616], ["C", 0.8333, 0.5, 0.4616], ["C", 0.0, 0.8333, 0.4616], ["C", 0.0, 0.3333, 0.4616], ["Si", 0.1667, 0.6667, 0.4215], ["Si", 0.3333, 0.0, 0.4215], ["Si", 0.1667, 0.1667, 0.4215], ["Si", 0.3333, 0.5, 0.4215], ["Si", 0.5, 0.8333, 0.4215], ["Si", 0.5, 0.3333, 0.4215], ["Si", 0.6667, 0.6667, 0.4215], ["Si", 0.8333, 0.0, 0.4215], ["Si", 0.6667, 0.1667, 0.4215], ["Si", 0.8333, 0.5, 0.4215], ["Si", 0.0, 0.8333, 0.4215], ["Si", 0.0, 0.3333, 0.4215], ["C", 1.0, 0.5, 0.4082], ["C", 0.1667, 0.8333, 0.4082], ["C", 0.0, 0.0, 0.4082], ["C", 0.1667, 0.3333, 0.4082], ["C", 0.3333, 0.6667, 0.4082], ["C", 0.3333, 0.1667, 0.4082], ["C", 0.5, 0.5, 0.4082], ["C", 0.6667, 0.8333, 0.4082], ["C", 0.5, 1.0, 0.4082], ["C", 0.6667, 0.3333, 0.4082], ["C", 0.8333, 0.6667, 0.4082], ["C", 0.8333, 0.1667, 0.4082], ["Si", 1.0, 0.5, 0.368], ["Si", 0.1667, 0.8333, 0.368], ["Si", 0.0, 0.0, 0.368], ["Si", 0.1667, 0.3333, 0.368], ["Si", 0.3333, 0.6667, 0.368], ["Si", 0.3333, 0.1667, 0.368], ["Si", 0.5, 0.5, 0.368], ["Si", 0.6667, 0.8333, 0.368], ["Si", 0.5, 1.0, 0.368], ["Si", 0.6667, 0.3333, 0.368], ["Si", 0.8333, 0.6667, 0.368], ["Si", 0.8333, 0.1667, 0.368], ["C", 0.1667, 0.6667, 0.3546], ["C", 0.3333, 0.0, 0.3546], ["C", 0.1667, 0.1667, 0.3546], ["C", 0.3333, 0.5, 0.3546], ["C", 0.5, 0.8333, 0.3546], ["C", 0.5, 0.3333, 0.3546], ["C", 0.6667, 0.6667, 0.3546], ["C", 0.8333, 0.0, 0.3546], ["C", 0.6667, 0.1667, 0.3546], ["C", 0.8333, 0.5, 0.3546], ["C", 0.0, 0.8333, 0.3546], ["C", 0.0, 0.3333, 0.3546], ["H", 0.1667, 0.6667, 0.3319], ["H", 0.3333, 0.0, 0.3319], ["H", 0.1667, 0.1667, 0.3319], ["H", 0.3333, 0.5, 0.3319], ["H", 0.5, 0.8333, 0.3319], ["H", 0.5, 0.3333, 0.3319], ["H", 0.6667, 0.6667, 0.3319], ["H", 0.8333, 0.0, 0.3319], ["H", 0.6667, 0.1667, 0.3319], ["H", 0.8333, 0.5, 0.3319], ["H", 0.0, 0.8333, 0.3319], ["H", 0.0, 0.3333, 0.3319], ["Si", 0.9932, 0.4925, 0.0004], ["Si", 0.1663, 0.8287, 0.0018], ["Si", 0.0059, 0.9997, 0.0013], ["Si", 0.1653, 0.3323, 0.0008], ["Si", 0.3281, 0.6688, 0.0001], ["Si", 0.3282, 0.1648, 0.0006], ["Si", 0.4976, 0.5039, 0.9976], ["Si", 0.6704, 0.8372, 0.0], ["Si", 0.5027, 0.0047, 0.0], ["Si", 0.6624, 0.3279, 0.0005], ["Si", 0.8342, 0.6662, 0.9975], ["Si", 0.8327, 0.16, 0.0014], ["C", 0.161, 0.6611, 0.0143], ["C", 0.3334, 0.9995, 0.0132], ["C", 0.1666, 0.1681, 0.0146], ["C", 0.3322, 0.5027, 0.0124], ["C", 0.4994, 0.8344, 0.0121], ["C", 0.4968, 0.3345, 0.0117], ["C", 0.6664, 0.6669, 0.0116], ["C", 0.8376, 0.9977, 0.0144], ["C", 0.6682, 0.1656, 0.0144], ["C", 0.829, 0.4973, 0.0125], ["C", 0.0005, 0.831, 0.0134], ["C", 0.9977, 0.3297, 0.0135], ["Si", 0.1652, 0.6651, 0.0539], ["Si", 0.3335, 0.0, 0.0535], ["Si", 0.1665, 0.1669, 0.054], ["Si", 0.3335, 0.5009, 0.053], ["Si", 0.4998, 0.8335, 0.053], ["Si", 0.4992, 0.3341, 0.0528], ["Si", 0.6667, 0.6665, 0.0525], ["Si", 0.8345, 0.9994, 0.0539], ["Si", 0.6671, 0.1665, 0.0539], ["Si", 0.8323, 0.4996, 0.053], ["Si", 0.9996, 0.8324, 0.0534], ["Si", 0.9993, 0.3325, 0.0536], ["C", 0.1667, 0.5, 0.0667], ["C", 0.3333, 0.8333, 0.0667], ["C", 0.1667, 1.0, 0.0667], ["C", 0.3333, 0.3333, 0.0667], ["C", 0.5, 0.6667, 0.0667], ["C", 0.5, 0.1667, 0.0667], ["C", 0.6667, 0.5, 0.0667], ["C", 0.8333, 0.8333, 0.0667], ["C", 0.6667, 1.0, 0.0667], ["C", 0.8333, 0.3333, 0.0667], ["C", 0.0, 0.6667, 0.0667], ["C", 0.0, 0.1667, 0.0667], ["Si", 0.1667, 0.5, 0.1069], ["Si", 0.3333, 0.8333, 0.1069], ["Si", 0.1667, 1.0, 0.1069], ["Si", 0.3333, 0.3333, 0.1069], ["Si", 0.5, 0.6667, 0.1069], ["Si", 0.5, 0.1667, 0.1069], ["Si", 0.6667, 0.5, 0.1069], ["Si", 0.8333, 0.8333, 0.1069], ["Si", 0.6667, 1.0, 0.1069], ["Si", 0.8333, 0.3333, 0.1069], ["Si", 0.0, 0.6667, 0.1069], ["Si", 0.0, 0.1667, 0.1069], ["C", 0.1667, 0.6667, 0.1203], ["C", 0.3333, 0.0, 0.1203], ["C", 0.1667, 0.1667, 0.1203], ["C", 0.3333, 0.5, 0.1203], ["C", 0.5, 0.8333, 0.1203], ["C", 0.5, 0.3333, 0.1203], ["C", 0.6667, 0.6667, 0.1203], ["C", 0.8333, 0.0, 0.1203], ["C", 0.6667, 0.1667, 0.1203], ["C", 0.8333, 0.5, 0.1203], ["C", 0.0, 0.8333, 0.1203], ["C", 0.0, 0.3333, 0.1203], ["Si", 0.1667, 0.6667, 0.1604], ["Si", 0.3333, 0.0, 0.1604], ["Si", 0.1667, 0.1667, 0.1604], ["Si", 0.3333, 0.5, 0.1604], ["Si", 0.5, 0.8333, 0.1604], ["Si", 0.5, 0.3333, 0.1604], ["Si", 0.6667, 0.6667, 0.1604], ["Si", 0.8333, 0.0, 0.1604], ["Si", 0.6667, 0.1667, 0.1604], ["Si", 0.8333, 0.5, 0.1604], ["Si", 0.0, 0.8333, 0.1604], ["Si", 0.0, 0.3333, 0.1604], ["C", 1.0, 0.5, 0.1736], ["C", 0.1667, 0.8333, 0.1736], ["C", 0.0, 0.0, 0.1736], ["C", 0.1667, 0.3333, 0.1736], ["C", 0.3333, 0.6667, 0.1736], ["C", 0.3333, 0.1667, 0.1736], ["C", 0.5, 0.5, 0.1736], ["C", 0.6667, 0.8333, 0.1736], ["C", 0.5, 1.0, 0.1736], ["C", 0.6667, 0.3333, 0.1736], ["C", 0.8333, 0.6667, 0.1736], ["C", 0.8333, 0.1667, 0.1736], ["Si", 1.0, 0.5, 0.2138], ["Si", 0.1667, 0.8333, 0.2138], ["Si", 0.0, 0.0, 0.2138], ["Si", 0.1667, 0.3333, 0.2138], ["Si", 0.3333, 0.6667, 0.2138], ["Si", 0.3333, 0.1667, 0.2138], ["Si", 0.5, 0.5, 0.2138], ["Si", 0.6667, 0.8333, 0.2138], ["Si", 0.5, 1.0, 0.2138], ["Si", 0.6667, 0.3333, 0.2138], ["Si", 0.8333, 0.6667, 0.2138], ["Si", 0.8333, 0.1667, 0.2138], ["C", 0.1667, 0.6667, 0.2272], ["C", 0.3333, 0.0, 0.2272], ["C", 0.1667, 0.1667, 0.2272], ["C", 0.3333, 0.5, 0.2272], ["C", 0.5, 0.8333, 0.2272], ["C", 0.5, 0.3333, 0.2272], ["C", 0.6667, 0.6667, 0.2272], ["C", 0.8333, 0.0, 0.2272], ["C", 0.6667, 0.1667, 0.2272], ["C", 0.8333, 0.5, 0.2272], ["C", 0.0, 0.8333, 0.2272], ["C", 0.0, 0.3333, 0.2272], ["H", 0.1667, 0.6667, 0.25], ["H", 0.3333, 0.0, 0.25], ["H", 0.1667, 0.1667, 0.25], ["H", 0.3333, 0.5, 0.25], ["H", 0.5, 0.8333, 0.25], ["H", 0.5, 0.3333, 0.25], ["H", 0.6667, 0.6667, 0.25], ["H", 0.8333, 0.0, 0.25], ["H", 0.6667, 0.1667, 0.25], ["H", 0.8333, 0.5, 0.25], ["H", 0.0, 0.8333, 0.25], ["H", 0.0, 0.3333, 0.25], ["B", 0.8648, 0.1084, 0.8515], ["O", 0.159, 0.828, 0.6165], ["B", 0.7755, 0.0018, 0.9525], ["O", 0.8258, 0.1333, 0.9668], ["B", 0.1618, 0.6654, 0.7119], ["O", 0.2995, 0.1448, 0.9659], ["O", 0.362, 0.3329, 0.7548], ["O", 0.6777, 0.7198, 0.6603], ["O", 0.9595, 0.2384, 0.8394], ["O", 0.3424, 0.2043, 0.6165], ["O", 0.6684, 0.077, 0.6866], ["B", 0.7222, 0.3195, 0.9153], ["O", 0.0358, 0.7046, 0.6577], ["B", 0.7606, 0.6616, 0.6683], ["O", 0.3008, 0.7244, 0.7893], ["O", 0.0068, 0.4201, 0.7697], ["O", 0.0768, 0.7281, 0.7079], ["Dy", 0.991, 0.7583, 0.9276], ["B", 0.4225, 0.382, 0.8539], ["O", 0.9869, 0.4806, 0.966], ["O", 0.1733, 0.8125, 0.9665], ["B", 0.4035, 0.3959, 0.7806], ["O", 0.8451, 0.0953, 0.8801], ["O", 0.1621, 0.0074, 0.9258], ["B", 0.5224, 0.7324, 0.8987], ["O", 0.3847, 0.3413, 0.6593], ["B", 0.3927, 0.7011, 0.7773], ["O", 0.4116, 0.3014, 0.8768], ["O", 0.1202, 0.5307, 0.7021], ["O", 0.6331, 0.2704, 0.6983], ["O", 0.8749, 0.734, 0.6872], ["O", 0.4771, 0.4663, 0.6165], ["O", 0.5544, 0.4699, 0.8416], ["O", 0.0131, 0.481, 0.6157], ["O", 0.9976, 0.7177, 0.7698], ["O", 0.8491, 0.6731, 0.9637], ["O", 0.8263, 0.9722, 0.6519], ["O", 0.3267, 0.2717, 0.708], ["O", 0.1426, 0.1634, 0.6748], ["B", 0.8962, 0.0548, 0.6282], ["O", 0.2544, 0.9123, 0.8917], ["O", 0.0787, 0.4133, 0.6587], ["O", 0.0767, 0.7022, 0.8398], ["O", 0.5351, 0.4267, 0.7913], ["B", 0.1783, 0.3897, 0.941], ["O", 0.0353, 0.2442, 0.7387], ["O", 0.7753, 0.8111, 0.8023], ["O", 0.4844, 0.9629, 0.6158], ["O", 0.3047, 0.4221, 0.7946], ["B", 0.7624, 0.982, 0.898], ["O", 0.966, 0.7067, 0.8833], ["O", 0.8556, 0.1475, 0.6165], ["O", 0.3053, 0.6799, 0.9652], ["B", 0.6698, 0.9899, 0.7066], ["O", 0.7288, 0.5265, 0.6587], ["O", 0.036, 0.0037, 0.9661], ["O", 0.0582, 0.3805, 0.9284], ["O", 0.9894, 0.0189, 0.6153], ["B", 0.406, 0.8333, 0.6304], ["O", 0.52, 0.0319, 0.9651], ["Dy", 0.0262, 0.071, 0.7127], ["B", 0.6126, 0.4943, 0.8152], ["O", 0.2968, 0.3713, 0.8444], ["B", 0.7421, 0.5105, 0.6301], ["B", 0.7058, 0.5285, 0.7318], ["B", 0.1451, 0.829, 0.6452], ["B", 0.9836, 0.7315, 0.855], ["O", 0.1645, 0.3231, 0.9665], ["O", 0.3078, 0.4599, 0.9274], ["O", 0.5451, 0.6564, 0.9208], ["B", 0.2551, 0.4189, 0.8212], ["Dy", 0.1936, 0.68, 0.8802], ["O", 0.7679, 0.6552, 0.7474], ["B", 0.4032, 0.8616, 0.7165], ["B", 0.3689, 0.9631, 0.6702], ["O", 0.6645, 0.8227, 0.6163], ["O", 0.3499, 0.7, 0.6164], ["O", 0.6442, 0.8594, 0.8894], ["Dy", 0.7111, 0.842, 0.7524], ["O", 0.815, 0.0066, 0.9253], ["O", 0.153, 0.4601, 0.8255], ["O", 0.8601, 0.423, 0.9223], ["B", 0.9219, 0.7581, 0.7537], ["B", 0.7822, 0.9476, 0.8073], ["O", 0.3962, 0.6907, 0.8861], ["O", 0.7609, 0.0051, 0.7841], ["B", 0.0214, 0.3315, 0.7545], ["B", 0.8189, 0.7342, 0.8192], ["B", 0.9975, 0.7202, 0.6846], ["O", 0.3796, 0.838, 0.6581], ["O", 0.2297, 0.9438, 0.6618], ["B", 0.6058, 0.165, 0.9525], ["O", 0.0403, 0.4513, 0.8699], ["O", 0.8163, 0.64, 0.6155], ["B", 0.967, 0.4224, 0.939], ["O", 0.7902, 0.984, 0.714], ["O", 0.7959, 0.9884, 0.8349], ["B", 0.7214, 0.8376, 0.643], ["O", 0.1536, 0.3587, 0.6161], ["O", 0.5462, 0.8921, 0.7228], ["O", 0.6377, 0.3538, 0.8986], ["O", 0.644, 0.2944, 0.9663], ["B", 0.0228, 0.4464, 0.6815], ["O", 0.6864, 0.3768, 0.6173], ["O", 0.7968, 0.482, 0.7223], ["O", 0.6615, 0.1792, 0.926], ["B", 0.2809, 0.0224, 0.9076], ["B", 0.0804, 0.4174, 0.63], ["B", 0.3986, 0.3346, 0.6309], ["O", 0.4913, 0.6821, 0.7675], ["B", 0.4897, 0.2682, 0.8953], ["B", 0.7694, 0.3795, 0.7017], ["O", 0.4102, 0.149, 0.9114], ["B", 0.2837, 0.2555, 0.6789], ["O", 0.8776, 0.3861, 0.6849], ["O", 0.3781, 0.9529, 0.7018], ["Dy", 0.0705, 0.6128, 0.7972], ["B", 0.4476, 0.5447, 0.9372], ["B", 0.0463, 0.3801, 0.8481], ["O", 0.1517, 0.6781, 0.9269], ["B", 0.5911, 0.1486, 0.6819], ["O", 0.6922, 0.8711, 0.9658], ["O", 0.5633, 0.4666, 0.7241], ["O", 0.9535, 0.8933, 0.7452], ["O", 0.7589, 0.588, 0.8129], ["B", 0.423, 0.358, 0.7281], ["O", 0.4907, 0.5154, 0.963], ["O", 0.2916, 0.7323, 0.7267], ["O", 0.4844, 0.106, 0.6631], ["B", 0.215, 0.7212, 0.9524], ["O", 0.9145, 0.7946, 0.8405], ["B", 0.1699, 0.0605, 0.9529]]}, "definitions": "The barrier for holes is the channel's valence edge less the insulator's, and that for electrons is the insulator's conduction edge less the channel's. By our own rule, the glass's valence edge passes over one filled level for every 20 anions, which in oxides usually puts it 0.2 to 0.7 eV under the highest, and with nitrogen can put it further. Its conduction edge passes over up to as many empty levels that are spread over fewer than ten atoms.", "run_times": ["r²SCAN and HSE06 on the channel's crystal in our DFT code (8 atoms): 8 s on 16 vCPUs (Intel Xeon).", "melt, quench and vibrations of the glass with PET-MAD, 6 runs (125 atoms): 2,662 to 3,366 s each on 4 vCPUs (AMD EPYC).", "r²SCAN relaxation of the glass in our DFT code, 6 runs (125 atoms): 590 to 1,026 s each on 16 vCPUs (Intel Xeon).", "levels of the glass in our DFT code, once with HSE06 and twice with dielectric-dependent PBE0, 6 runs (125 atoms): 305 to 611 s each on 16 vCPUs (Intel Xeon).", "melt and quench of the insulator on the channel with PET-MAD, 10 runs (300 atoms): 1,285 to 2,053 s each on 16 vCPUs (AMD EPYC).", "r²SCAN relaxation of the stack in our DFT code, 10 runs (396 atoms): 357 to 697 s each on 16 vCPUs (Intel Xeon)."]}